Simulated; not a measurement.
{"formula": "ScNiAs", "space_group": "Pnma", "property": "optical response and colour of a metal", "method": {"name": "r²SCAN", "program": "dft", "known_error": "In our tests on 21 metals, its reflectance near 633 nm missed the measured one by 4 percentage points in the median, but by 19 to 28 in copper, TiN and AuAl₂, and in an earlier test by 38 in VN."}, "notes": ["The spectrum is that of independent particles, without local fields or spin–orbit coupling. The free electrons' damping isn't calculated, but taken as 0.1 eV. The transitions between bands are smeared by 0.1 eV, and their lifetimes, which would smooth peaks and dips, are left out.", "A reflectance is a flat surface's at normal incidence, and the colour is that of its mirror reflection in daylight. They and ε are means over polarisations. The film is free-standing and has that mean ε, and the sunlight is AM1.5G. The sphere is far smaller than the wavelength, and a value for a range is a mean over photon energy."], "caution": "Some of these results are doubtful; see the notes after them.", "structure": {"cell": {"a": 6.523, "b": 3.862, "c": 7.217}, "sites": [["Sc", "4c", 0.0203, 0.25, 0.1908], ["Ni", "4c", 0.1371, 0.25, 0.5614], ["As", "4c", 0.2613, 0.25, 0.8832]], "relaxed_in": "r²SCAN", "starting_structure": "a calculated one from the Open Quantum Materials Database"}, "values": {"unscreened_plasma_energy_of_free_electrons_eV": null, "polarisation_of_plasmon_and_onset": "none, as they are those of the mean ε", "lowest_plasmon_eV": null, "interband_onset_eV": null, "reflectance_percent": {"450 nm": 46, "550 nm": 49, "633 nm": 51, "650 nm": 51}, "permittivity_at_633_nm": {"ε1": 8.5, "ε2": 22}, "interband_ε2": {"0.5 eV": 17, "0.75 eV": 18, "1 eV": 24, "1.25 eV": 23, "1.5 eV": 24, "2 eV": 22, "3 eV": 14, "5 eV": 8.3}, "colour_CIELAB": {"L*": 75, "a*": 1, "b*": 2, "C*": 3}, "sunlight_absorbed_by_an_opaque_piece_percent": 50, "daylight_through_a_10_nm_film_percent": 23, "width_of_hyperbolic_range_eV": 0.0, "absorption_of_a_small_sphere_in_water_um2_per_um3": {"400 to 700 nm": 13, "700 to 1350 nm": 3.5}, "mean_interband_ε2_from_800_to_2500_nm": 22}, "ground_state": {"method": "r²SCAN", "program": "dft", "energy_above_hull_meV_per_atom": 0, "magnetic_order": "none"}, "notes_on_the_results": {"notes": ["In this method it is a semimetal, whose few free carriers depend on how the Fermi level is smeared. Their plasma energy comes out about 0.8 eV (0.5 along a, 1.1 along b and 0.7 along c), which is too rough to count as a value, and the plasmon gets none either.", "Up to 8 eV, the mean ε₂ of the transitions between bands has local peaks of 26 at 1.4 eV and 10 at 6.0 eV. It is already over 1 at 0.3 eV, the lowest energy that is looked at, so no onset is given.", "At 633 nm, by axis, ε is 2.2 + 14i along a, 13 + 25i along b and 11 + 29i along c. Depending on the polarisation, it reflects 45% along a, 52% along b and 55% along c, a contrast of 11 points by the unrounded values.", "The absorption of a small sphere of it in water has no strong, clear peak between 0.5 and 5 eV, but rises to 44 μm² per μm³ by 5 eV. The sphere's plasmon needs ε₁ near −3.5 and a small ε₂.", "From 2.74 eV to 3.35 eV, ε₁ is negative for one polarisation and positive for another, and that is the widest of several such stretches. But to count as hyperbolic it has to be larger in size than ε₂ in both, and no such range is 0.05 eV wide. Within that stretch it comes nearest at 3.16 eV, where ε is 2.7 + 13i along a, 0.97 + 11i along b and −1.2 + 12i along c.", "The remaining notes are on the crystal's structure and ground state.", "The ground state's bands, in r²SCAN, touch or overlap only slightly, and that functional can close a real gap."]}, "run_times": {"this_property": ["r²SCAN single point with independent-particle optics (12 atoms, 200 k-points, 100-point k-mesh for the optics, 185 bands, k·p interpolation between the k-points): 2.1 min on 4 vCPUs (AMD EPYC)."]}}